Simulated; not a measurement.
{"formula": "BaRuSnP", "space_group": "P4/nmm", "property": "Mössbauer parameters", "of": {"nucleus": "99Ru"}, "method": {"name": "r²SCAN+rVV10", "program": "dft", "known_error": "In our tests its isomer shifts missed 11 measured ones by 0.06 mm/s on average, of a range of 1.9."}, "notes": ["The parameters are for atoms at rest. Velocities are for the γ ray of 89.4 keV. The coupling is eQVzz, for the excited level's tabulated quadrupole moment Q of +231 mb (Stone, IAEA, INDC(NDS)-0833, 2021).", "The isomer shift is against Ru metal, from the density at the nucleus by a straight line that is fitted to the measured shifts of 11 sites. Four of those are complex ions, which we calculated in salts of our own choice. We haven't compared this nucleus's calculated couplings with measured ones.", "Spin–orbit coupling is left out, which can move the gradients at and beside Sn. In our tests it moved some heavy elements' by next to nothing, and Bi's in Bi₂Se₃ by over half."], "structure": {"origin_choice": 2, "cell": {"a": 4.109, "c": 11.922}, "sites": [["Ba", "2c", 0.25, 0.25, 0.2384], ["Ru", "2a", 0.75, 0.25, 0], ["Sn", "2b", 0.75, 0.25, 0.5], ["P", "2c", 0.25, 0.25, 0.9063]], "relaxed_in": "r²SCAN+rVV10", "starting_structure": "a calculated one from the Alexandria database"}, "values": {"sites": {"Ru": {"isomer_shift_mm_per_s": -0.39, "quadrupole_coupling_mm_per_s": 0.31, "Vzz_1e21_V_per_m2": 3.97, "asymmetry": 0, "Vzz_axis": "along c"}}}, "ground_state": {"method": "r²SCAN+rVV10", "program": "dft", "energy_above_hull_meV_per_atom": 112, "magnetic_order": "none"}, "notes_on_the_results": {"notes": ["By Löwdin's projections, Ru's d orbitals hold 7.49 electrons, and dxy + dx²−y² − (dxz + dyz)/2 − dz² is −0.34, with z along the axis of Vzz. These counts move charge from anions to cations, so they compare only between sites with like neighbours, and to about 0.03 electron. A positive imbalance makes Vzz more positive, but uneven p orbitals, which aren't counted, often outweigh it."]}, "run_times": {"this_property": ["r²SCAN+rVV10 single point with electric field gradients, 2 runs (8 atoms): 9 s (968 k-points) and 16 s (1,960 k-points) on 16 vCPUs (Intel Xeon).", "r²SCAN+rVV10 single point (8 atoms, 432 k-points): 32 s on 4 vCPUs (Intel Xeon).", "Together these used 8.8 vCPU-minutes."]}}